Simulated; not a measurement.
{"formula": "BiVO4", "space_group": "I4_1/a", "property": "point defect", "of": {"defect": "interstitial H"}, "method": {"name": "HSE06 supercell at one k-point, with the atoms held where r²SCAN left them after a search in PBEsol, and corrected for its size", "program": "VASP 6.6.1, with our DFT code for the band gap and the permittivities, and pydefect 0.10.1 for the correction", "known_error": "This sort of defect wasn't checked systematically, but donors' levels deeper than 0.1 eV were 0.3 eV from measured ones on average, and anion vacancies' 0.5 eV."}, "notes": ["Charges from +1 to −1 were calculated, in a supercell of 60 atoms whose images lie 10.0 Å apart. There, at one mean-value k-point, away from Γ, VASP relaxed ten defect structures with PBEsol, and then, with r²SCAN, the best at each charge that the defect held. A relaxation stops, often at its first step in the second functional, once it is predicted to gain under 4 meV more in the first or 8 meV in the second, and that gain is counted. One that runs out of steps may have up to 50 meV left. The size correction (after Kumagai and Oba) uses a static permittivity of 67 to 90 by axis.", "Only its likeliest places were calculated, so a lower one may have been missed. Only the nearest neighbours are listed, so longer bonds may be left out.", "In such a compound of Bi and V, HSE06's gap may be too wide as well as too narrow, and the levels' depths err with it.", "The remaining notes are on the crystal's structure and ground state.", "With spin–orbit coupling a gap in r²SCAN is usually too narrow, so it needn't be nearer the real one than the gap without."], "structure": {"origin_choice": 2, "cell": {"a": 5.121, "c": 11.621}, "sites": [["Bi", "4a", 0, 0.25, 0.125], ["V", "4b", 0, 0.25, 0.625], ["O", "16f", 0.1391, 0.0011, 0.7037]], "relaxed_in": "r²SCAN", "starting_structure": "a measured one from the Crystallography Open Database"}, "values": {"host_band_gap_eV": 3.29, "stable_charges": [1, 0], "transition_levels": [{"charges": "+1/0", "above_valence_band_eV": 2.08, "below_conduction_band_eV": 1.2}]}, "ground_state": {"method": "r²SCAN", "program": "our DFT code", "energy_above_hull_meV_per_atom": 0, "magnetic_order": "none"}, "notes_on_the_results": {"notes": ["VASP then ran HSE06 on two of the defect's structures and on the perfect cell, with the atoms held. Those are the states that were stable in r²SCAN or might become so, and the hybrid hasn't tested any other charge. The valence-band top is the perfect cell's highest level, moved by r²SCAN's step from its k-point to the true top, and the gap of 3.3 eV is HSE06's by our DFT code. These values leave out spin–orbit coupling, which narrows the ground state's gap by 0.14 eV.", "As the Fermi level rises through the gap, the defect's charge goes from +1 to 0. (+1/0) lies 2.08 eV above the valence-band top and 1.20 eV below the conduction-band bottom. No negative state was found to be stable in the gap.", "Counting from the valence-band top, the study from r²SCAN's energies, in the same gap, has (+1/0) at 2.43 eV.", "At a charge of +1, it has 1 O at 1.04 Å. At a charge of 0, with one unpaired electron and 87% of the atoms' spin on one V, it has 1 O at 1.00 Å.", "The remaining notes are on the crystal's structure and ground state.", "The crystal's relaxation began in space group C2/c with 12 atoms in the primitive cell, and ended within 0.03 Å of the higher symmetry of space group I4_1/a.", "Without spin–orbit coupling, a wide gap in r²SCAN of an oxide of Bi is typically within about 10% of the measured edge of absorption."]}, "run_times": {"this_property": ["Our DFT code, r²SCAN single point (12 atoms, 75 k-points): 6 s on 4 vCPUs (AMD EPYC).", "Our DFT code, HSE06 single point with band energies (12 atoms, 75 k-points, bands at 5 k-points): 73 s on 16 vCPUs (AMD EPYC).", "Our DFT code, r²SCAN single point with band energies (12 atoms, 128 k-points, bands at 4 k-points): 7 s on 4 vCPUs (AMD EPYC).", "Our DFT code, r²SCAN DFPT Γ-point phonons, permittivity and Born charges with their ground state (12 atoms, 128 k-points, further k-points of its own for the field's response): 29 s on 16 vCPUs (AMD EPYC).", "Our DFT code, r²SCAN DFPT Γ-point phonons with their ground state (12 atoms, 432 k-points): 52 s on 16 vCPUs (Intel Xeon).", "pydefect, finite-size charge corrections, 11 runs: 2 to 4 s each on 4 vCPUs, summing to 24 s.", "Its runs, timed or not, include those on the perfect crystal, and the semilocal search for the defect's structures."]}}